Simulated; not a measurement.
{"formula": "Y2O3", "space_group": "Ia-3", "property": "the elastic constants, and the bulk, shear and Young's moduli", "method": {"name": "small strains, starting from the crystal as relaxed in optB86b-vdW", "program": "VASP 6.6.1", "run_in": "optB86b-vdW", "as_run": ["VASP strained the relaxed crystal, in optB86b-vdW."], "in_general": "The cell is strained slightly along each independent direction, its atoms are relaxed, and the elastic constants are read from the stresses, in the ground state's own method and magnetic order. The moduli are Hill's means for a dense polycrystal at 0 K. They say how a perfect crystal gives at first, and nothing of when it yields or breaks. Our DFT code, VASP or ABINIT gives the forces and stresses, and our own scripts fit the constants to them. Outside our DFT code they also relax the atoms, and they correct VASP's stress for its cutoff."}, "notes": ["VASP strained the relaxed crystal, in optB86b-vdW."], "values": {"bulk_modulus_in_GPa": 145, "shear_modulus_in_GPa": 65, "Young's_modulus_in_GPa": 170}, "structure": {"cell": {"a": 10.6}, "sites": [["Y", "8a", 0, 0, 0], ["Y", "24d", 0.2829, 0, 0.25], ["O", "48e", 0.0981, 0.141, 0.6299]], "relaxed_in": "optB86b-vdW", "starting_structure": "a measured one from the Crystallography Open Database"}, "notes_on_the_results": {"notes": ["Elastic constants in GPa (atoms relaxed under strains of about 1%): C₁₁ = 215, C₁₂ = 111, C₄₄ = 75.4.", "A polycrystal, by Hill's mean: bulk modulus 145 GPa, shear modulus 65.0 GPa, Young's modulus 170 GPa, Poisson's ratio 0.31."]}, "run_times": {"this_calculation": ["The learned potential PET-OMat, finite-difference Hessian to precondition DFT's relaxation, 3 runs (40 atoms): 8 to 13 s each on 4 vCPUs (Intel Xeon), summing to 33 s.", "VASP, optB86b-vdW relaxation in a fixed cell for the elastic constants, 3 runs (40 atoms, 32 k-points): from 6.1 min (2 steps) to 75 min (10 steps) on 32 vCPUs, summing to 2.6 h.", "Together these used 83 vCPU-hours."]}}